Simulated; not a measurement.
{"formula": "LiSCN", "space_group": "Pnma", "property": "lattice thermal conductivity", "of": {"temperature_K": 600}, "method": {"name": "the phonons' Boltzmann equation with three-phonon, four-phonon and isotope scattering, and wave-like tunnelling between branches, on forces from r²SCAN+rVV10", "program": "The DFT code, phono3py 4.13 and FourPhonon 1.3, with our own scripts for the force constants", "known_error": "In our tests near 300 K, some in PBEsol, crystals that were too anharmonic for this method or had imaginary modes came out at 0.3 to 4 times the measured value."}, "notes": ["The crystal is taken as perfectly ordered, and any mixing of its elements on one kind of site, as in a solid solution, would usually lower the conductivity, and greatly if their masses differ widely.", "Wavevectors q are in the reciprocal axes of the conventional cell.", "The remaining notes are on the crystal's structure and ground state.", "The gap in r²SCAN+rVV10 is typically 20 to 30% too narrow, by our tests."], "caution": "Some of these results are doubtful; see the notes after them.", "values": {"conductivity_W_per_m_K": null}, "structure": {"cell": {"a": 12.271, "b": 3.63, "c": 5.246}, "sites": [["Li", "4c", 0.0943, 0.25, 0.041], ["C", "4c", 0.3897, 0.25, 0.1073], ["N", "4c", 0.4429, 0.25, 0.2949], ["S", "4c", 0.314, 0.25, 0.8545]], "relaxed_in": "r²SCAN+rVV10", "starting_structure": "a calculated one from the Materials Project"}, "ground_state": {"method": "r²SCAN+rVV10", "program": "dft", "energy_above_hull_meV_per_atom": 118, "magnetic_order": "none"}, "notes_on_the_results": {"notes": ["The conductivity isn't settled, since at 600 K the calculated widths of its phonons are on average 40.5% of their frequencies, counting none as over 100%, and we trust this perturbation theory only up to 8%. Without four-phonon scattering, whose calculated rates are unsure once they are so high, the mean width would be 11.8%. The fitted force constants give no imaginary phonon.", "The solution itself came to 0.89 W/(m K), as a mean over directions. That and the figures below may be far off, and count as no values. In our tests, crystals that were too anharmonic mostly came out at 0.4 to 0.9 times their measured conductivities, but CuI at 4 times. The force constants were fitted to the forces in 86 randomly displaced supercells, with Born charges found by perturbation theory with r²SCAN.", "By direction, the solution came to 0.90 W/(m K) along a, 0.54 along b and 1.23 along c.", "The heat capacity is 2.48 MJ/(m³ K). In displacements as large as classical thermal motion's, the cubic forces are 26% of the harmonic ones. The strongest bonds set that figure, which says little of a loosely held atom. Over all the modes, most of which carry little heat, the phonons' widths are on average 40.5% of their frequencies, and would be 11.8% without four-phonon scattering. Four-phonon collisions make 43% of the scattering of those that carry the heat.", "Half of the heat is carried by phonons below 55 cm⁻¹, and nine tenths below 152, in a spectrum that reaches 2131 and whose widest gap runs from 826 to 2064. Half is carried by free paths of over 1.5 nm, in modes that hold 0.82% of the heat capacity. Half is carried by phonons that are faster than 2.8 km/s, and half by those that live longer than 0.57 ps. These medians follow whichever modes still carry the heat, so more scattering can raise them. Those figures are of the mean over directions. In the worst one, half of the heat is carried by modes that hold 1.5% of the heat capacity, and the carriers' velocities have a median component that way of 2.0 km/s, and their lifetimes a median of 0.32 ps. In the best, those are 0.30%, 2.4 km/s and 0.73 ps.", "By frequency, in steps of 50 cm⁻¹ from zero, the shares of the heat are 46, 30, 14, 3, 1 and 2%, with 4% above 300. By branch, counted from the lowest at each wavevector, the first 6 carry 20, 27, 18, 6, 4 and 3%, and the other 42 together 22%.", "These are the 8 modes with the largest shares of the heat on this mesh of 585 wavevectors, each with its number of equivalent wavevectors, its frequency, speed and lifetime, and their joint share: branch 3 at q = (1/5, 0, 0), ×2, 25 cm⁻¹, 4.6 km/s, 8.1 ps, 4.8%; branch 2 at q = (1/5, 0, 1/9), ×4, 26 cm⁻¹, 3.2 km/s, 5.3 ps, 3.6%; branch 2 at q = (1/5, 0, 0), ×2, 23 cm⁻¹, 4.1 km/s, 6.2 ps, 2.9%; branch 2 at q = (0, 0, 1/9), ×2, 29 cm⁻¹, 4.0 km/s, 4.0 ps, 2.7%; branch 2 at q = (1/5, 1/13, 0), ×4, 26 cm⁻¹, 3.4 km/s, 3.1 ps, 2.3%; branch 2 at q = (1/5, 1/13, 1/9), ×8, 37 cm⁻¹, 3.2 km/s, 1.8 ps, 2.2%; branch 3 at q = (1/5, 0, 1/9), ×4, 52 cm⁻¹, 5.2 km/s, 1.2 ps, 2.1%; branch 1 at q = (1/5, 1/13, 1/9), ×8, 30 cm⁻¹, 3.3 km/s, 1.7 ps, 2.1%. The modes nearest Γ also stand for the longer waves that the mesh misses, so their shares, and those of the lowest frequencies, depend on the mesh. The four-phonon rates are sampled at random, so the lifetime and share of a mode that is scattered mostly that way can be far off.", "It would be 62% higher without four-phonon scattering, the same with one isotope of each element, and the same by relaxation times, which treat every collision as resisting the flow. Tunnelling between modes gives 66% of it, or 0.59 W/(m K), which is left out of the shares of the heat above. Our own correction for the longest sound waves, which phono3py's mesh samples poorly, gives 4% of the conductivity. In grains of 100 nm, whose walls scatter every phonon, it is 0.87 W/(m K), or 98% as much. That includes 0.59 W/(m K) of tunnelling, which was calculated again with the walls' scattering added to the modes' widths. Of the heat in those grains, tunnelling aside, half is carried below 58 cm⁻¹ and nine tenths below 161, and the lowest three branches carry 62%. With tunnelling, the conductivity within such a grain is 0.87 W/(m K) along a, 0.53 along b and 1.22 along c. Tunnelling isn't calculated again for the mean values without four-phonon scattering and with one isotope of each element, but is held at 0.59 W/(m K).", "By the fitted force constants, the lowest optical mode at Γ is 67 cm⁻¹, moving the atoms mostly along b, with 90% of its kinetic energy on S; and the lowest mode of the waves that double the cell, at q = (1/2, 0, 0), is 39 cm⁻¹, moving the atoms mostly along b, with 55% of its kinetic energy on S, 20% on N and 16% on C. Under 40 cm⁻¹ the fit can be off by tens of cm⁻¹, and can hide a weak instability. A mode can be low because its atoms are heavy, so these shares needn't show which atom is held most loosely.", "At 600 K its phonons are strongly damped. Heat then also shifts their frequencies, which is left out, and can change the value by a third or more. The widths and the four-phonon share may be too high, and the conductivity too low, since the crystal has stiff bonds, with phonons up to 2131 cm⁻¹, and where such bonds swing, as in a molecular ion, this method can overstate four-phonon scattering.", "A separate calculation of its harmonic spectrum, by frozen waves, found no imaginary mode at its own wavevectors."]}, "run_times": {"this_property": ["Drawing of randomly displaced supercells: 1 s on 4 vCPUs (Intel Xeon).", "r²SCAN+rVV10 single point, 68 runs: from 4 s (64 atoms, 4 k-points) to 11 s (80 atoms, 2×2×2 k-mesh) on 16 vCPUs, summing to 8.4 min.", "r²SCAN+rVV10 single point, 22 runs: from 9 s (64 atoms, 2 k-points) to 13 s (48 atoms, 4 k-points) on 4 vCPUs (AMD EPYC), summing to 4.5 min.", "r²SCAN DFPT permittivity and Born charges with their ground state (16 atoms, 48 k-points, further k-points of its own for the field's response): 10 s on 16 vCPUs (AMD EPYC).", "phono3py and FourPhonon, phonon Boltzmann transport with three-phonon scattering and randomly sampled four-phonon processes, after a fit of force constants to given forces (16 atoms, 585 three-phonon q-points): 7.4 min on 16 vCPUs (AMD EPYC).", "Together these used 4.5 vCPU-hours."]}}